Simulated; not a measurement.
{"formula": "Cd2SnO4", "space_group": "Pbam", "property": "the gap and the moments in HISS, a hybrid with two range separations", "method": {"name": "a middle-range hybrid, starting from the crystal as relaxed in r²SCAN", "program": "dft", "run_in": "HISS", "in_general": "HISS has exact exchange only at middle range (Lucero et al., 2012). Spin–orbit coupling and zero-point motion are left out. Allowing for those, in our tests it usually beat HSE06 in main-group semiconductors above 1.5 eV (tetrahedral ones mostly within 0.3), copper and silver halides, and wide-gap ionic crystals, though there it stays too narrow. Narrower gaps were too wide, and transition-metal oxides' by up to 3 eV. The DFT code gives the levels and the moments, and our own scripts find the band edges among them.", "caveats": ["The authors of HISS fitted its three parameters partly to the band gaps of a small set of solids, and this crystal may have been among them."]}, "notes": ["The DFT code calculated the crystal as relaxed in r²SCAN, with no atom moved, in HISS, which has exact exchange only at middle range, on PBE: at most 36%, where two electrons are 0.8 Å apart, and none where they meet or are far apart."], "structure": {"cell": {"a": 5.586, "b": 9.935, "c": 3.2}, "sites": [["Cd", "4g", 0.06, 0.3233, 0], ["Sn", "2b", 0, 0, 0.5], ["O", "4g", 0.2343, 0.0408, 0], ["O", "4h", 0.1361, 0.8082, 0.5]], "relaxed_in": "r²SCAN", "starting_structure": "a measured one from the Crystallography Open Database"}, "values": {"band_gap_by_HISS_in_eV": 3.0, "excess_of_the_least_direct_gap_over_the_band_gap_by_HISS_in_eV": 0.05}, "notes_on_the_results": {"notes": ["Band gap (HISS): 3.00 eV, indirect, from the zone-boundary point k = (0, 0, 0.5) to Γ. The least direct gap is 3.05 eV, at Γ. r²SCAN's own gap is 1.13 eV, and its least direct gap is 1.15 eV. Here k is in the reciprocal axes of the conventional cell."]}, "run_times": {"this_calculation": ["HISS single point with band energies (14 atoms, 135 k-points, bands at 7 k-points): 3.9 min on 16 vCPUs (AMD EPYC)."]}}